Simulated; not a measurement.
{"formula": "Zr4GaAl", "space_group": "P4/mcc", "property": "relaxed structure and formation energy", "method": {"name": "r²SCAN", "program": "dft", "known_error": "On alloys and other crystals with few anions or none in our tests, it missed measured formation enthalpies by 0.05 eV per atom and volumes by 1.5% on average. Its competing phases and elements may have used any of our builds. Put on one zero, their energies agreed within 0.13 meV per atom in nine of ten, but about one magnetic run in fifty ended in another state."}, "notes": ["A learned potential took the relaxation's first steps, and DFT finished it. No distortion of lower symmetry was looked for, except any that an order of spins or orbitals brings, so the crystal may be unstable against one.", "The hull is built from a list of measured and predicted phases of these elements, in the same method. Most of those were relaxed by a learned potential and then loosely by DFT, which in a few left the potential's cell as it was.", "In our tests the cohesive energies of 22 transition metals missed by 0.4 eV per atom on average, and a compound carries its elements' errors in proportion.", "The states at the Fermi level are averaged over about 0.1 eV.", "The formation energy is relative to ω-Zr (lower in r²SCAN than its usual form), α-Ga and fcc Al.", "Our list of phases has no other structure of this formula, so none was compared."], "structure": {"cell": {"a": 6.758, "c": 5.436}, "sites": [["Zr", "8m", 0.1504, 0.345, 0], ["Ga", "2a", 0, 0, 0.25], ["Al", "2c", 0.5, 0.5, 0.25]], "relaxed_in": "r²SCAN", "before_relaxation": {"source": "a calculated one from the Alexandria database", "space_group": "P4/mcc", "cell": {"a": 6.745, "c": 5.486}, "sites": [["Zr", "8m", 0.1512, 0.3449, 0], ["Ga", "2a", 0, 0, 0.25], ["Al", "2c", 0.5, 0.5, 0.25]]}}, "values": {"formation_energy_eV_per_atom": -0.444, "energy_above_hull_meV_per_atom": 23, "cohesive_energy_eV_per_atom": 5.31, "band_gap_eV": 0.0, "states_at_fermi_level_per_eV_per_atom": 0.86, "unenhanced_sommerfeld_coefficient_mJ_per_K2_per_mol_of_atoms": 2.03, "density_g_per_cm3": 6.18, "volume_Å3_per_atom": 20.69, "magnetic_order": "none", "dimensions_of_bonding": 3, "is_polar": false, "nearest_neighbours_Å": {"Al–Al": 2.72, "Ga–Ga": 2.72, "Zr–Ga": 2.88}, "neighbours": {"Zr": "2 Ga at 2.88 Å, 11 Zr (1 at 2.92 and 10 at 3.29 to 3.65 Å) and 2 Al at 2.92 Å", "Ga": "2 Ga at 2.72 Å and 8 Zr at 2.88 Å", "Al": "2 Al at 2.72 Å and 8 Zr at 2.92 Å"}, "lowest_mixture_of_other_formulas": [{"formula": "Zr2Ga", "space_group": "I4/mcm", "share_of_atoms": 0.5, "formation_energy_eV_per_atom": -0.53, "structure_is_from": "the Materials Project"}, {"formula": "Zr3Al", "space_group": "Pm-3m", "share_of_atoms": 0.267, "formation_energy_eV_per_atom": -0.309, "structure_is_from": "the Materials Project"}, {"formula": "Zr4Al3", "space_group": "P6/mmm", "share_of_atoms": 0.233, "formation_energy_eV_per_atom": -0.512, "structure_is_from": "the Materials Project"}], "energy_above_that_mixture_meV_per_atom": 23}, "notes_on_the_results": {"notes": ["The relaxed crystal is itself among the listed phases, one from Alexandria.", "No lower state came from starting with parallel or opposed spins."]}, "run_times": {"relaxation_and_ground_state": ["The learned potential PET-MAD, first guess at the structure, which DFT may not use (12 atoms): 14 s on 4 vCPUs (Intel Xeon).", "r²SCAN single point, 14 runs (12 atoms): from 11 s (128 k-points, light settings) to 41 s (128 k-points, spin-polarised, light settings) on 4 vCPUs (AMD EPYC), summing to 4.7 min.", "r²SCAN single point, 4 runs (24 atoms, 64 k-points, spin-polarised, light settings): 10 to 12 s each on 16 vCPUs (AMD EPYC), summing to 43 s.", "r²SCAN relaxation, 2 runs (12 atoms): 8 s (144 k-points, 5 steps) and 14 s (360 k-points, 4 steps) on 16 vCPUs (AMD EPYC).", "r²SCAN single point with band energies (12 atoms, 160 k-points, bands at 108 k-points): 12 s on 16 vCPUs (AMD EPYC).", "Together these used 40 vCPU-minutes."]}}